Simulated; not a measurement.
{"formula": "BaLa2ZnS5", "space_group": "I4/mcm", "property": "point defect", "of": {"defect": "S vacancy", "site": ["S", "4c", 0, 0, 0]}, "method": {"name": "DD-RSH-CAM supercell at one k-point, with the atoms held where r²SCAN left them after a search in PBEsol, and corrected for its size", "program": "VASP 6.6.1, with our DFT code for the band gap and the permittivities, and pydefect 0.10.1 for the correction", "known_error": "Seven anion vacancies' levels were 0.2 eV from measured ones on average."}, "notes": ["The remaining notes are on the crystal's structure and ground state.", "The gap in r²SCAN is typically 20 to 30% too narrow, by our tests."], "caution": "Some of these results are doubtful; see the notes after them.", "structure": {"cell": {"a": 8.009, "c": 13.671}, "sites": [["Ba", "4a", 0, 0, 0.25], ["La", "8h", 0.1632, 0.6632, 0], ["Zn", "4b", 0, 0.5, 0.25], ["S", "4c", 0, 0, 0], ["S", "16l", 0.1495, 0.6495, 0.3633]], "relaxed_in": "r²SCAN", "starting_structure": "a measured one from the Crystallography Open Database"}, "values": {"host_band_gap_eV": 2.62, "stable_charges": [2, 1, 0], "further_charges_may_be_stable": true, "transition_levels": [{"charges": "+2/+1", "above_valence_band_eV": 2.34, "below_conduction_band_eV": 0.28}, {"charges": "+1/0", "above_valence_band_eV": null, "below_conduction_band_eV": null}]}, "ground_state": {"method": "r²SCAN", "program": "our DFT code", "energy_above_hull_meV_per_atom": 0, "magnetic_order": "none"}, "notes_on_the_results": {"notes": ["Charges from +2 to 0 were calculated, in a supercell of 72 atoms whose images lie 11.3 Å apart. There, at one mean-value k-point, away from Γ, VASP relaxed six defect structures with PBEsol, and then, with r²SCAN, the best at each charge that the defect held. A relaxation stops, often at its first step in the second functional, once it is predicted to gain under 4 meV more in the first or 8 meV in the second, and that gain is counted. One that runs out of steps may have up to 50 meV left. The size correction (after Kumagai and Oba) uses a static permittivity of 20 to 22 by axis. Of two sites it is on the one that is lowest at a charge of +2, by 0.82 eV in PBEsol. Its other charges were started only there, and on another site its levels may differ.", "VASP then ran DD-RSH-CAM on three of the defect's structures and on the perfect cell, with the atoms held. Those are the states that were stable in r²SCAN or might become so, and the hybrid hasn't tested any other charge. The valence-band top is the perfect cell's highest level, moved by r²SCAN's step from its k-point to the true top, and the gap of 2.6 eV is DD-RSH-CAM's by our DFT code. DD-RSH-CAM's share of exact exchange falls from 100% at short range to 16% at long range, which is the inverse of the crystal's electronic permittivity, and is half way between at 0.4 Å.", "As the Fermi level rises through the gap, the defect's charge goes from +2 to +1, then 0. (+2/+1) lies 2.34 eV above the valence-band top and 0.28 eV below the conduction-band bottom. (+1/0) isn't settled: at a charge of 0, a further electron may well be held like the one before it, but this method can't show by how much. It isn't known whether the defect can turn negative.", "Counting from the valence-band top, the study from r²SCAN's energies, in HSE06's gap of 2.3 eV, has (+2/+1) at 2.16 eV; (+1/0) not settled. That puts (+2/+1) 0.17 eV below HSE06's conduction-band bottom.", "At a charge of +2, its 4 nearest La (at first 3.00 Å away) move about 0.2 Å outwards, its 2 nearest Ba (at first 3.42 Å away) move about 0.15 Å outwards, and its 8 nearest S (at first 3.58 Å away) move about 0.2 Å inwards. At a charge of +1, with one unpaired electron and 80% of the atoms' spin on eight La, its 4 nearest La (at first 3.00 Å away) move about 0.2 Å outwards, its 2 nearest Ba (at first 3.42 Å away) move about 0.15 Å outwards, and its 8 nearest S (at first 3.58 Å away) move about 0.2 Å inwards.", "Much of the conduction-band bottom lies on La, whose 4f levels r²SCAN misplaces, so the defect's levels are less sure than usual.", "These further numbers aren't settled. By DD-RSH-CAM's own states, at +2, +1 and 0, (+1/0) lies 0.11 eV inside the conduction band."]}, "run_times": {"this_property": ["Our DFT code, r²SCAN DFPT permittivity and Born charges with their ground state (18 atoms, 32 k-points, further k-points of its own for the field's response): 27 s on 16 vCPUs (AMD EPYC).", "Our DFT code, RPA@r²SCAN dielectric matrix at one q-point with its ground state (18 atoms, 1 k-point, 1,829 empty bands, 150 eV screening cutoff): 45 s on 16 vCPUs (AMD EPYC).", "Our DFT code, DD-RSH-CAM single point (18 atoms, 3×3×3 k-mesh): 99 s on 16 vCPUs (AMD EPYC).", "Our DFT code, DD-RSH-CAM's screened stand-in single point with band energies (18 atoms, 3×3×3 k-mesh, bands at 1 k-point): 1.9 min on 16 vCPUs (AMD EPYC).", "Our DFT code, r²SCAN single point (18 atoms, 3×3×3 k-mesh): 11 s on 4 vCPUs (AMD EPYC).", "Our DFT code, HSE06 single point with band energies (18 atoms, 3×3×3 k-mesh, bands at 1 k-point): 1.8 min on 16 vCPUs (AMD EPYC).", "Our DFT code, r²SCAN single point with band energies (18 atoms, 75 k-points, bands at 4 k-points): 19 s on 4 vCPUs (AMD EPYC).", "Our DFT code, r²SCAN DFPT Γ-point phonons, permittivity and Born charges with their ground state (18 atoms, 32 k-points, further k-points of its own for the field's response): 43 s on 16 vCPUs (AMD EPYC).", "pydefect, finite-size charge corrections, 9 runs: 2 to 4 s each on 4 vCPUs, summing to 25 s.", "Its runs, timed or not, include those on the perfect crystal, and the semilocal search for the defect's structures."]}}